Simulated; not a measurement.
{"material": "P6/mmm YGa₂(10-11) on Fddd TiGe₂(111)", "family": "joints between two conductors", "design": {"substrate": "TiGe2", "film": "YGa2", "fit": 1}, "method": "One abrupt interface between two stoichiometric slabs in vacuum, at 0 K, with the film strained to the substrate. Indices are on the axes of each space group's standard setting. Each crystal was relaxed beforehand in r²SCAN+rVV10 in VASP. The learned potential PET-MAD ranked its faces and endings, and with D3 chose the arrangement, and but for magnetic metals and some other magnets set the film's thinning and inner displacements and each slab's far face, which DFT holds as they are. r²SCAN+rVV10 in our DFT code (PAW, 480 eV, dipole correction) relaxed up to 6 Å on each side of the interface, and the same atoms of each slab alone, for up to three pairs of endings. The values are those of the pair with the highest work of separation less the cost of its two cuts, which is the potential's less what the bare slabs gain in DFT.", "check_against_measurements": {"summary": "The works were compared with published values for 30 pairs. The 6 pairs of solid elements, whose values rest on estimated surface energies, were 0.27 J/m² off (root mean square), but the 24 of a metal on a carbide, nitride or boride, mostly measured as liquid drops and then raised by 28% (the median by which the solid metals' calculated surface energies exceed their liquids' measured surface tensions), were 1.3 J/m² too high on average, and their differences hardly beat predicting none (1.15 against 1.26 J/m²). The work functions of 41 faces, nearly all of elements, were 0.31 eV off, and 0.11 eV too low on average. Works between other compounds, and the distance, are unchecked. About a fifth of the library was added after this comparison: most of its magnets, ordered alloys and semimetals, every crystal of over 24 atoms, and those with Pr, Nd or a noble gas.", "properties": {"work of separation": {"bar": "missed, with an error in a change of 1.18 J/m², against a bar of 0.45 and 1.44 for predicting no change", "least_change_taken_as_resolved": "1.45 J/m²"}, "contact potential": {"bar": "missed, with an error in a change of 0.41 eV, against a bar of 0.30 and 0.82 for predicting no change", "least_change_taken_as_resolved": "0.45 eV"}}}, "warnings": ["Nothing tests whether the two crystals would react, or whether this interface could be grown. Other faces, endings or oxygen contents can give very different values."], "substrate": {"formula": "TiGe2", "space_group": "Fddd", "lattice_lengths_A": [5.016, 8.589, 8.74], "face": "(111)", "cells_in_the_ending": 1, "outer_planes_before_relaxing": "Ge, Ge at 1.0 Å, Ti at 1.3 Å, Ti at 2.3 Å", "bare_work_function_eV": 4.46}, "film": {"formula": "YGa2", "space_group": "P6/mmm", "lattice_lengths_A": [4.164, 4.164, 4.111], "face": "(10-11)", "cells_in_the_ending": 1, "outer_planes_before_relaxing": "Ga, Y at 0.5 Å, Ga at 0.9 Å, Ga at 2.7 Å", "note": "The lattice lengths are the unstrained crystal's, and the bare levels the strained film's.", "bare_work_function_eV": 4.15}, "fit": "4 cells of YGa₂(10-11) on 4 of TiGe₂(111), with [11-2-3] along [01-1], in 97.0 Å² and 132 atoms; the film is strained by +4.8% and +1.7% in the plane and −1.7% along its normal", "values": {"work_of_separation_J_per_m2": 1.87, "shortest_distance_across_A": 2.37, "contact_potential_eV": -0.32}, "standard_errors": {}, "definitions": {"work_of_separation_J_per_m2": "The energy to part the interface into two relaxed slabs, with the film still strained.", "shortest_distance_across_A": "The shortest distance between an atom of the substrate and one of the film.", "contact_potential_eV": "The film's work function less the substrate's, on the bare faces that join."}, "search": ["the learned potential PET-MAD, with D3's dispersion, relaxed 32 placings, and has a work of separation of 1.98 J/m² for this one", "TiGe₂ ends, before relaxing and in one cell of its face, in Ge, Ge at 1.0 Å, Ti at 1.3 Å, Ti at 2.3 Å", "YGa₂ ends, before relaxing and in one cell of its face, in Ga, Y at 0.5 Å, Ga at 0.9 Å, Ga at 2.7 Å"], "other_endings": [], "bonding": "shortest distance across 2.37 Å (Ga–Ge, the film's atom first); contacts within 1.17 times their covalent radii and 0.7 Å of both atoms' shortest: Ga–Ge 9.3 per nm² at 2.37–2.80 Å, Ga–Ti 3.1 per nm² at 2.81–2.95 Å, Y–Ge 10.3 per nm² at 2.86–3.48 Å, Y–Ti 2.1 per nm² at 3.25–3.45 Å", "structure": {"cell_A": [[-3.708, 4.877, 0.0], [-12.475, -9.754, 0.0], [0.0, 0.0, 38.4]], "symbols": "Ge Ge Ti Ti Ge Ge Ge Ge Ti Ti Ge Ge Ge Ge Ti Ti Ge Ge Ge Ge Ti Ti Ge Ge Ge Ge Ti Ti Ge Ge Ge Ge Ti Ti Ge Ge Ge Ge Ti Ti Ge Ge Ge Ge Ti Ti Ge Ge Ge Ge Ti Ti Ge Ge Ge Ge Ti Ti Ge Ge Ge Ge Ti Ti Ge Ge Ge Ge Ti Ti Ge Ge Ga Y Ga Ga Y Ga Ga Y Ga Ga Y Ga Ga Y Ga Ga Y Ga Ga Y Ga Ga Y Ga Ga Y Ga Ga Y Ga Ga Y Ga Ga Y Ga Ga Y Ga Ga Y Ga Ga Y Ga Ga Y Ga Ga Y Ga Ga Y Ga Ga Y Ga Ga Y Ga", "substrate_atoms": 72, "positions_from_the_learned_potential_A": [[-9.91, -2.24, 7.32], [-8.48, -4.4, 7.96], [-7.37, -2.05, 8.39], [-9.82, -0.05, 9.28], [-9.83, -2.67, 9.77], [-7.37, -0.67, 10.58], [-7.35, -3.29, 10.93], [-9.86, -1.32, 11.94], [-9.87, -3.93, 12.22], [-7.38, -2.01, 13.21], [-7.45, -4.58, 13.59], [-9.95, -2.67, 14.49], [-8.65, -0.45, 14.85], [-7.41, -3.37, 15.99], [-6.24, -1.07, 16.01], [-10.03, -3.99, 17.05], [-8.81, -1.74, 17.47], [-6.92, -4.72, 18.54], [-4.94, -2.24, 7.32], [-7.21, 0.47, 7.96], [-6.1, 2.83, 8.39], [-4.84, -0.05, 9.28], [-4.85, -2.67, 9.77], [-2.4, -0.67, 10.58], [-6.08, 1.59, 10.93], [-4.89, -1.32, 11.94], [-8.6, 0.95, 12.22], [-6.14, 2.9, 13.17], [-6.19, 0.32, 13.57], [-4.97, -2.72, 14.5], [-3.71, -0.46, 14.82], [-6.22, 1.61, 15.94], [-1.29, -0.96, 16.08], [-8.59, 0.89, 17.05], [-3.91, -1.57, 17.67], [-5.78, 0.22, 18.17], [-3.68, 2.63, 7.32], [-2.24, 0.47, 7.96], [-13.6, -6.93, 8.39], [-16.05, -4.92, 9.28], [-3.59, 2.21, 9.77], [-13.61, -5.55, 10.58], [-13.58, -8.16, 10.93], [-3.62, 3.56, 11.94], [-3.63, 0.95, 12.22], [-13.64, -6.84, 13.17], [-1.22, 0.32, 13.51], [-3.75, 2.23, 14.48], [-14.86, -5.34, 14.96], [-13.72, -8.12, 15.74], [-12.39, -5.9, 16.07], [-3.7, 1.0, 16.88], [-3.25, 3.38, 17.97], [-1.37, 1.23, 18.25], [-11.18, -7.12, 7.32], [-13.45, -4.4, 7.96], [-12.34, -2.05, 8.39], [-11.08, -4.92, 9.28], [-11.09, -7.55, 9.77], [-8.63, -5.55, 10.58], [-12.32, -3.29, 10.93], [-11.12, -6.19, 11.94], [-14.84, -3.93, 12.22], [-12.36, -1.99, 13.18], [-12.44, -4.56, 13.54], [-11.23, -7.59, 14.48], [-9.93, -5.3, 14.81], [-12.4, -3.29, 15.86], [-11.15, -1.05, 16.14], [-14.97, -3.93, 17.1], [-10.09, -6.52, 17.31], [-12.41, -4.49, 18.28], [-12.43, -8.87, 31.08], [-13.07, -5.95, 30.67], [-10.36, -7.64, 30.42], [-2.39, 2.42, 28.54], [-12.04, -9.11, 28.04], [-13.05, -5.94, 27.62], [-11.66, -6.84, 25.85], [-2.33, 2.39, 25.41], [-12.06, -9.1, 24.97], [-14.22, -5.17, 23.33], [-11.55, -6.87, 22.66], [-2.34, 2.42, 22.37], [-13.26, -8.39, 20.82], [-3.9, 1.08, 20.14], [-11.71, -7.07, 19.37], [-10.24, -5.21, 31.08], [-10.88, -2.29, 30.67], [-8.16, -3.98, 30.42], [-12.68, -3.67, 28.54], [-9.85, -5.46, 28.04], [-10.86, -2.29, 27.62], [-9.46, -3.18, 25.85], [-12.61, -3.7, 25.41], [-9.87, -5.44, 24.97], [-8.5, -6.32, 23.13], [-9.48, -3.2, 22.69], [-12.53, -3.74, 22.25], [-10.97, -4.77, 20.47], [-14.37, -5.17, 20.26], [-8.99, -3.44, 19.58], [-8.04, -1.55, 31.08], [-4.98, -3.51, 30.67], [-5.97, -0.33, 30.42], [-6.78, -4.89, 28.54], [-7.66, -1.8, 28.04], [-4.96, -3.5, 27.62], [-7.27, 0.47, 25.85], [-6.71, -4.92, 25.41], [-7.68, -1.78, 24.97], [-6.41, -2.6, 23.04], [-7.34, 0.53, 22.71], [-6.61, -4.98, 22.39], [-9.12, -1.09, 20.49], [-8.57, -6.67, 19.86], [-7.56, 0.65, 19.71], [-5.85, 2.1, 31.08], [-2.79, 0.14, 30.67], [-3.78, 3.33, 30.42], [-4.59, -1.23, 28.54], [-5.47, 1.86, 28.04], [-2.77, 0.15, 27.62], [-1.37, -0.75, 25.85], [-4.52, -1.26, 25.41], [-5.48, 1.88, 24.97], [-4.11, 1.0, 23.23], [-1.4, -0.78, 22.81], [-4.54, -1.2, 22.35], [-3.18, -2.04, 20.54], [-6.22, -2.21, 19.91], [-4.85, 3.92, 19.84]], "relaxed_positions_A": [[-9.91, -2.24, 7.32], [-8.48, -4.4, 7.96], [-7.37, -2.05, 8.39], [-9.82, -0.05, 9.28], [-9.83, -2.67, 9.77], [-7.37, -0.67, 10.58], [-7.35, -3.29, 10.93], [-9.86, -1.32, 11.94], [-9.87, -3.93, 12.22], [-7.38, -1.99, 13.2], [-7.43, -4.56, 13.61], [-9.92, -2.68, 14.5], [-8.67, -0.44, 14.85], [-7.4, -3.36, 16.02], [-6.27, -1.06, 15.99], [-10.0, -3.98, 17.04], [-8.82, -1.72, 17.5], [-6.91, -4.7, 18.5], [-4.94, -2.24, 7.32], [-7.21, 0.47, 7.96], [-6.1, 2.83, 8.39], [-4.84, -0.05, 9.28], [-4.85, -2.67, 9.77], [-2.4, -0.67, 10.58], [-6.08, 1.59, 10.93], [-4.89, -1.32, 11.94], [-8.6, 0.95, 12.22], [-6.13, 2.92, 13.18], [-6.18, 0.33, 13.57], [-4.95, -2.7, 14.52], [-3.73, -0.42, 14.84], [-6.21, 1.66, 15.87], [-1.3, -0.94, 16.05], [-8.53, 0.88, 17.07], [-3.97, -1.53, 17.76], [-5.79, 0.29, 18.11], [-3.68, 2.63, 7.32], [-2.24, 0.47, 7.96], [-13.6, -6.93, 8.39], [-16.05, -4.92, 9.28], [-3.59, 2.21, 9.77], [-13.61, -5.55, 10.58], [-13.58, -8.16, 10.93], [-3.62, 3.56, 11.94], [-3.63, 0.95, 12.22], [-13.65, -6.82, 13.16], [-1.21, 0.34, 13.54], [-3.72, 2.26, 14.48], [-14.87, -5.33, 14.97], [-13.74, -8.05, 15.75], [-12.39, -5.89, 16.11], [-3.65, 1.05, 16.9], [-3.29, 3.44, 17.99], [-1.28, 0.92, 18.24], [-11.18, -7.12, 7.32], [-13.45, -4.4, 7.96], [-12.34, -2.05, 8.39], [-11.08, -4.92, 9.28], [-11.09, -7.55, 9.77], [-8.63, -5.55, 10.58], [-12.32, -3.29, 10.93], [-11.12, -6.19, 11.94], [-14.84, -3.93, 12.22], [-12.36, -1.98, 13.18], [-12.44, -4.56, 13.57], [-11.22, -7.57, 14.49], [-9.91, -5.3, 14.83], [-12.42, -3.27, 15.87], [-11.15, -1.05, 16.14], [-14.95, -3.89, 17.08], [-10.08, -6.49, 17.38], [-12.37, -4.43, 18.28], [-12.43, -8.85, 31.12], [-13.07, -5.93, 30.71], [-10.35, -7.62, 30.47], [-2.39, 2.45, 28.58], [-12.04, -9.09, 28.08], [-13.05, -5.92, 27.66], [-11.66, -6.82, 25.9], [-2.33, 2.42, 25.45], [-12.06, -9.07, 25.01], [-14.24, -5.14, 23.35], [-11.56, -6.84, 22.71], [-2.4, 2.47, 22.35], [-13.28, -8.36, 20.84], [-3.89, 1.02, 20.13], [-11.79, -7.0, 19.32], [-10.23, -5.19, 31.12], [-10.88, -2.27, 30.71], [-8.16, -3.96, 30.47], [-12.68, -3.65, 28.58], [-9.85, -5.44, 28.08], [-10.86, -2.26, 27.66], [-9.46, -3.16, 25.9], [-12.61, -3.68, 25.45], [-9.87, -5.42, 25.01], [-8.49, -6.31, 23.17], [-9.47, -3.16, 22.72], [-12.56, -3.7, 22.26], [-11.0, -4.72, 20.51], [-14.33, -5.15, 20.24], [-9.01, -3.39, 19.6], [-8.04, -1.53, 31.12], [-4.98, -3.49, 30.71], [-5.97, -0.3, 30.47], [-6.78, -4.87, 28.58], [-7.66, -1.78, 28.08], [-4.96, -3.48, 27.66], [-7.27, 0.5, 25.9], [-6.71, -4.9, 25.45], [-7.68, -1.76, 25.01], [-6.37, -2.61, 23.13], [-7.33, 0.56, 22.76], [-6.67, -4.92, 22.35], [-9.08, -1.03, 20.5], [-8.56, -6.58, 19.9], [-7.42, 0.64, 19.79], [-5.85, 2.13, 31.12], [-2.79, 0.17, 30.71], [-3.78, 3.35, 30.47], [-4.58, -1.21, 28.58], [-5.47, 1.88, 28.08], [-2.77, 0.17, 27.66], [-1.37, -0.72, 25.9], [-4.52, -1.24, 25.45], [-5.48, 1.9, 25.01], [-4.1, 1.01, 23.27], [-1.39, -0.73, 22.9], [-4.56, -1.17, 22.37], [-3.17, -2.0, 20.56], [-6.19, -2.26, 19.94], [-4.75, 3.89, 20.03]], "largest_force_eV_per_A": 0.075}, "run_times": ["structure search with the learned potential PET-MAD and D3 (132 atoms): 226 s on 16 vCPUs (AMD EPYC).", "r²SCAN+rVV10 relaxation of a slab in our DFT code, 3 runs (60 to 132 atoms): 90 to 567 s each on 16 vCPUs (AMD EPYC, Intel Xeon).", "r²SCAN+rVV10 single point of a slab in our DFT code, 3 runs (60 to 132 atoms): 52 to 247 s each on 16 vCPUs (AMD EPYC)."]}